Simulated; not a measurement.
{"formula": "AgPtF5", "space_group": "C2/c", "property": "band gap", "method": {"name": "HSE06, without phonons or spin–orbit coupling, but for the values that name the coupling", "program": "dft", "known_error": "We have no test on such crystals, and in our tests on nine compounds of Pd, Pt or Ir without moments, none an oxide, fluoride or chloride, HSE06 missed the measured gap by 0.3 eV on average, either way."}, "notes": ["HSE06's band edges were sought on its k-mesh, at points where the ground state's bands lie at or near their edges, and where its own levels pointed to a narrower gap. So a place that symmetry doesn't fix is usually taken from those bands, and is only rough.", "The change that spin–orbit coupling makes to the gap is from HSE06 made self-consistent with it.", "Coordinates of k are in the reciprocal axes of the conventional cell."], "structure": {"cell": {"a": 8.713, "b": 9.872, "c": 6.387, "beta": 126.97}, "sites": [["Ag", "4e", 0, 0.1294, 0.25], ["Pt", "4c", 0.25, 0.25, 0], ["F", "4e", 0, 0.66, 0.25], ["F", "8f", 0.1381, 0.0827, 0.0117], ["F", "8f", 0.2436, 0.3028, 0.2881]], "relaxed_in": "r²SCAN", "starting_structure": "a guess, made by putting other elements into another crystal's structure, and relaxing or resizing it with learned potentials"}, "values": {"band_gap_eV": 1.75, "gap_type": "indirect, but nearly direct", "valence_top_at": "near k = (0.21, 0, 0.19)", "conduction_bottom_at": "Γ", "least_direct_gap_eV": 1.77, "least_direct_gap_at": "Γ", "band_gap_with_spin_orbit_eV": 1.82, "least_direct_gap_with_spin_orbit_eV": 1.84}, "ground_state": {"method": "r²SCAN", "program": "dft", "energy_above_hull_meV_per_atom": 0, "band_gap_eV": 0.48, "band_gap_with_spin_orbit_eV": 0.53, "magnetic_order": "none"}, "run_times": {"this_property": ["HSE06 single point with band energies, 2 runs (14 atoms): 16 s (16 k-points, bands at 1 k-point) and 40 s (75 k-points, bands at 7 k-points) on 16 vCPUs (AMD EPYC).", "HSE06+SOC single point with band energies (14 atoms, 16 k-points, bands at 1 k-point): 82 s on 16 vCPUs (AMD EPYC).", "Together these used 37 vCPU-minutes."]}}